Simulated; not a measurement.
{"formula": "Ca4P6N12S", "space_group": "I-43m", "property": "electric field gradients and quadrupole couplings", "method": {"name": "r²SCAN", "program": "dft", "known_error": "In our tests on 74 crystals, 83 quadrupole couplings of various elements lay typically 10% from the measured ones, and within 25% four times in five, though small ones can be far off."}, "notes": ["The gradients are for atoms at rest. Vzz is the tensor's principal value of largest size. A coupling is the size of eQVzz/h, for the isotope's tabulated quadrupole moment Q (Stone, IAEA, INDC(NDS)-0833, 2021).", "The remaining notes are on the crystal's structure and ground state.", "The gap in r²SCAN is typically 20 to 30% too narrow, by our tests."], "structure": {"cell": {"a": 8.662}, "sites": [["Ca", "8c", 0.1802, 0.1802, 0.1802], ["P", "12d", 0.25, 0.5, 0], ["N", "24g", 0.1503, 0.1503, 0.4497], ["S", "2a", 0, 0, 0]], "relaxed_in": "r²SCAN", "starting_structure": "a guess, made by putting other elements into another crystal's structure, and relaxing or resizing it with learned potentials"}, "values": {"sites": {"Ca": {"Vzz_1e21_V_per_m2": -0.73, "asymmetry": 0.0, "isotope": "43Ca", "quadrupole_coupling_size_MHz": 0.722, "highest_NQR_line_MHz": 0.155}, "P": {"Vzz_1e21_V_per_m2": -1.11, "asymmetry": 0.0}, "N": {"Vzz_1e21_V_per_m2": 5.84, "asymmetry": 0.25, "Vzz_axis": "along ⟨110⟩", "isotope": "14N", "quadrupole_coupling_size_MHz": 2.89, "highest_NQR_line_MHz": 2.34}, "S": {"Vzz_1e21_V_per_m2": 0.0}}}, "ground_state": {"method": "r²SCAN", "program": "dft", "energy_above_hull_meV_per_atom": 1, "magnetic_order": "none"}, "notes_on_the_results": {"notes": ["By Löwdin's projections, N's p orbital along the axis of Vzz holds 1.31 electrons, and the two across it 1.63 each on average. These counts move charge from anions to cations, so they compare only between sites with like neighbours, and to about 0.03 electron. In our tests such counts followed large changes of a gradient, but not always those of about 10%."]}, "run_times": {"this_property": ["r²SCAN single point with electric field gradients (23 atoms, 5×5×5 k-mesh): 10 s on 4 vCPUs (AMD EPYC).", "r²SCAN single point (23 atoms, 5×5×5 k-mesh): 16 s on 4 vCPUs (AMD EPYC).", "Together these used 1.7 vCPU-minutes."]}}